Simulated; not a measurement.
{"formula": "LaNi2Si2", "space_group": "I4/mmm", "property": "Bader charges", "method": {"name": "r²SCAN, with Bader's analysis of the density", "program": "our DFT code", "known_error": "In our tests on over 100 crystals, our DFT code's and VASP's mean charges of an element differed by 0.01 e in the median, and by about 0.3 e at most, in perchlorates, where our DFT code's match a calculation with all the electrons."}, "notes": ["A Bader charge is not an oxidation state: in a salt it's usually smaller, and in an alloy it also counts how the atoms share the space.", "Our own script averages the atoms' charges, and gives any maximum of the density on a bond between two like atoms of a non-metal or metalloid to those atoms.", "Electrons between the atoms, as in an electride, count as an atom's unless the density has a maximum there."], "structure": {"cell": {"a": 4.102, "c": 9.677}, "sites": [["La", "2a", 0, 0, 0], ["Ni", "4d", 0, 0.5, 0.25], ["Si", "4e", 0, 0, 0.3645]], "relaxed_in": "r²SCAN", "starting_structure": "a calculated one from the Materials Project"}, "values": {"mean_charges_e": {"La": 1.53, "Ni": -0.51, "Si": -0.26}, "mean_basin_volumes_Å3": {"La": 19.9, "Ni": 14.2, "Si": 16.6}}, "ground_state": {"method": "r²SCAN", "program": "our DFT code", "energy_above_hull_meV_per_atom": 0, "magnetic_order": "none"}, "run_times": {"this_property": ["Our DFT code, r²SCAN single point with Bader charges (5 atoms, 1,125 k-points): 12 s on 4 vCPUs (AMD EPYC)."]}}